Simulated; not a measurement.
{"film": "organosilicate glass (SiCOH) with one methyl group to each Si", "gas": "NH₃", "bond": "Si–O", "reaction": "Si–O + NH₃ → Si–NH₂ + H–O", "method": "Plane-wave PAW DFT in VASP 6.6.1, at Γ, in fixed periodic cells with one molecule and no spin. The learned potential PET-MAD, with D3(BJ), proposed paths from each bond's roomiest sides, chose the bonds that DFT repeats, and chose the optimiser's steps. r²SCAN+rVV10 converged every minimum and saddle on its own forces at 400 eV, and relaxed down both sides of each saddle. Vibrations, and the energies that an outcome or a doubt quotes, are also at those settings. The other energies are single points at those structures, at 600 eV and with harder PAW datasets for most non-metals, in r²SCAN+rVV10, r²SCAN, rev-vdW-DF2 and PBE0-D3(BJ), of which the last three may prefer other structures. The top and the products were also tried as a triplet and with opposed spins, in r²SCAN+rVV10.", "cells": "The film is modelled by 5 periodic cells, with no surface, which were chosen from 12 for a low energy and a wide gap. Each was built from chosen groups, with no dangling bond, by Wooten, Winer and Weaire's bond switching on our own rough springs, at a chosen 1.3 g/cm³, so its chemistry is assumed, and a deposited film has more defects. The learned potential PET-MAD-S 1.6 then relaxed each, with or without a brief anneal, and kept whichever of 70 or more local disturbances lowered it, and r²SCAN+rVV10 relaxed it to zero stress. This record uses 3 of them, with their atoms relaxed again in VASP.", "atoms_in_a_cell": {"Si": 22, "C": 22, "O": 33, "H": 66}, "check_against_measurements": "These reactions missed our check against the literature, which is thin, and covers only H₂O and H₂ at Si–O, Ge–O, Si–Si and Si–N. With zero-point energies, r²SCAN+rVV10's lowest energies of reaction were 0.5 to 1.6 eV under four measured enthalpies, in silica, a sodium silicate and amorphous silicon, with one sign right. That mean error of 1.1 eV, or 530% of their size, misses both our first mark of 35% and the looser 0.3 eV that replaced it. Looking afterwards, we found each measured value between our lowest and typical ones, so these quickly made cells' most strained bonds are probably weaker than those that such measurements see. Only two of three measured orders were right, as H₂ came out harder to free from silicon than from its nitride. Two barriers met their mark of 25% on average, which says little: H₂'s release from silicon was 36% too high, and SiO₂'s typical barrier for H₂O matched a value that a model only extrapolates from the growth of cracks.", "known_errors": "In 14 such reactions of small molecules, all four functionals put the top too low against CCSD(T), by 0.16 to 0.23 eV on average (12 to 18%). So their agreement doesn't bound the error, and a rate may be 10³ to 10⁴ times too high at 25 °C, though tunnelling would raise the true one. Their energies of reaction were 0.03 to 0.05 eV off (4 to 8%). At 26 bonds in films, none of them a sulphide or selenide, our second DFT code agreed in r²SCAN+rVV10 to about 0.01 eV (1 to 2%). So did a 2×2×2 mesh, but for In₂O₃ and silicon's Si–Si, where it was 0.05 to 0.08 eV higher (3 to 13%). The search can miss the molecule's lowest pose near a bond, which leaves a barrier too low. The rest is by the learned potential. In a cell twice as wide, tops moved by 0.05 eV on average (3%) and products by 0.08 eV (13%), mostly down. The choice of random bonds leaves a typical value unsure by about 0.2 eV (11% of a top, and 27% of an energy of reaction), and a lowest value depends on these cells' few most strained bonds. In eight cases of silicon's compounds with no metal, a search with twice the effort moved no lowest or median top or energy of reaction by over 0.07 eV (7% of their mean size).", "definitions": "The molecule H–Y splits across one of the film's bonds M–X, to give M–Y and X–H. Here M is Si, X is O, and Y is the molecule's N. Energies over the free gas include the strain of making room in a cell of fixed volume, which a surface would spare, and which can outweigh the bonds' own energies in a dense film or for a large molecule. The molecule reacts alone, inside the film. A second molecule, a surface, a charge or a radical can lower the barrier greatly. Other reactions, as where H goes to an atom that isn't bonded to M, weren't searched, and may be easier or end lower. These products too may lie lower once they have moved further apart. The top is the path's highest saddle, and the barrier counts from the lowest minimum found before it, which is usually the intact molecule near the bond or bound to M. Its way through the film to that minimum isn't included, and may be the slower step. The potential also proposed other forms of the molecule and of the products near the path's two ends, and the ways between those and the path weren't followed. The energy of reaction is that of the products' lowest form found. Where the film relaxed lower once the gas was taken away, energies count from that. Rates are for one bond, by harmonic transition-state theory, with no tunnelling or back reaction. Only the molecule, M, X and X's own H vibrate, none more softly than 60 cm⁻¹. A prefactor goes with the barrier as given, and so holds the zero-point term. The rate at 1 bar is the rate once there times the chance that a molecule is there, in equilibrium with an ideal gas, and free energies have each gas at 1 bar. The film needn't last at these temperatures.", "search": "The cells have 198 such bonds. The potential searched 24 at random, and 24 more whose tops or products were their cell's lowest in a quicker look at the rest. At the random ones it found a saddle at 24. Those counts aren't DFT's. At each bond with a barrier the potential then tried eight more poses of the intact molecule, and any in which the film had moved far or settled was passed over. DFT relaxed the lowest if it looked likely to add at least 0.08 eV and a tenth to the barrier, beyond any lasting change of the film at the path's start. ", "summary_eV": {"the lowest top over the free gas": {"r²SCAN+rVV10": 0.93, "r²SCAN": 1.12, "rev-vdW-DF2": 0.83, "PBE0-D3(BJ)": 0.95}, "the barrier at the bond with the lowest top": {"r²SCAN+rVV10": 1.25, "r²SCAN": 1.23, "rev-vdW-DF2": 1.08, "PBE0-D3(BJ)": 1.22}, "the lowest energy of reaction": {"r²SCAN+rVV10": -0.11, "r²SCAN": 0.06, "rev-vdW-DF2": -0.13, "PBE0-D3(BJ)": -0.13}, "a typical top over the free gas": {"r²SCAN+rVV10": 1.52, "r²SCAN": 1.74, "rev-vdW-DF2": 1.45, "PBE0-D3(BJ)": 1.58, "note": "It's over 3 bonds."}, "a typical barrier": {"r²SCAN+rVV10": 1.75, "r²SCAN": 1.77, "rev-vdW-DF2": 1.61, "PBE0-D3(BJ)": 1.76, "note": "It's over 3 bonds."}, "a typical energy of reaction": {"r²SCAN+rVV10": 0.48, "r²SCAN": 0.7, "rev-vdW-DF2": 0.51, "PBE0-D3(BJ)": 0.51, "note": "It's over 3 bonds."}}, "methods_agree_on": {"the sign of the lowest energy of reaction": false, "the sign of a typical energy of reaction": true, "the order of the bonds' tops": true, "the order of their energies of reaction": true}, "bonds": [{"cell": 1, "atoms_M_and_X": [16, 55], "chosen_for": "a low top", "outcome": "The path has one saddle. The barrier counts from another minimum of the molecule's, which lies 0.11 eV under the path's start. With the rest of the film held, the reacting atoms have no unstable vibration at the top, so their softest stands in for it, and any rate is rougher.", "over_the_free_gas_and_the_bare_film_eV": {"before the top": {"r²SCAN+rVV10": 0.07, "r²SCAN": 0.31, "rev-vdW-DF2": 0.16, "PBE0-D3(BJ)": 0.14}, "top": {"r²SCAN+rVV10": 0.99, "r²SCAN": 1.24, "rev-vdW-DF2": 0.97, "PBE0-D3(BJ)": 1.06}, "products": {"r²SCAN+rVV10": 0.27, "r²SCAN": 0.5, "rev-vdW-DF2": 0.34, "PBE0-D3(BJ)": 0.3}}, "barrier_eV": {"r²SCAN+rVV10": 0.92, "r²SCAN": 0.92, "rev-vdW-DF2": 0.81, "PBE0-D3(BJ)": 0.92}, "r²SCAN+rVV10": {"zero-point_energies_to_add_eV": {"before the top": 0.13, "top": 0.11, "products": 0.08}, "bare_film": {"M's_neighbours_Å": "O 1.62, O 1.62, O 1.63, C 1.85", "X's_neighbours_Å": "Si 1.62, Si 1.63", "angles_at_X_from_M_degrees": [140], "distances_Å": {"M–X": 1.63}, "Bader_charges": {"M": 3.16, "X": -1.64}, "gap_at_Γ_eV": {"r²SCAN+rVV10": 5.91, "PBE0-D3(BJ)": 7.65}}, "before the top": {"distances_Å": {"M–X": 1.63, "M–Y": 3.43, "Y–H": 1.02, "X–H": 3.15}, "Bader_charges": {"M": 3.16, "X": -1.64, "Y": -1.28, "H": 0.43}, "Y's_neighbours_Å": "H 1.02, H 1.02, H 1.02", "other_bonds_changed": {"made": {"Si–N(Y)": 1}}, "gap_at_Γ_eV": {"r²SCAN+rVV10": 5.45, "PBE0-D3(BJ)": 7.25}}, "top": {"distances_Å": {"M–X": 2.56, "M–Y": 1.84, "Y–H": 1.04, "X–H": 1.78}, "Bader_charges": {"M": 3.1, "X": -1.56, "Y": -1.52, "H": 0.54}, "gap_at_Γ_eV": {"r²SCAN+rVV10": 4.69, "PBE0-D3(BJ)": 6.54}}, "products": {"distances_Å": {"M–X": 3.41, "M–Y": 1.72, "Y–H": 1.82, "X–H": 0.99}, "Bader_charges": {"M": 3.12, "X": -1.49, "Y": -1.63, "H": 0.64}, "Y's_neighbours_Å": "H 1.02, H 1.02, Si 1.72", "gap_at_Γ_eV": {"r²SCAN+rVV10": 5.37, "PBE0-D3(BJ)": 7.18}}, "atoms_about_M_at_the_top_Å": "Si(M) 0.00 0.00 0.00; O -0.36 1.56 0.12; O 1.63 -0.11 0.14; C -0.64 -1.14 1.29; N(Y) -0.12 -0.40 -1.79; H(H) -1.10 -0.09 -1.99; H -0.07 -1.41 -1.96; H 0.06 -1.14 2.14; H -1.64 -0.83 1.62; H -0.73 -2.16 0.91; H 0.58 0.03 -2.40; O(X) -2.42 -0.28 -0.80; O -1.52 2.78 -1.92; Si -3.03 -1.59 -1.45; O -2.10 -2.93 -1.06; H -3.44 1.81 0.33; O 2.03 -0.05 -3.79; O -2.96 -1.57 -3.11; O -1.92 0.41 -4.50; Si -2.25 -1.18 -4.50; C -4.77 -2.00 -1.00", "rates": {"25 °C": {"log10_prefactor_per_s": 12.7, "log10_rate_once_there_per_s": -2.8, "log10_rate_at_1_bar_per_s": -13.7, "its_range_over_the_methods": [-17.8, -13.3], "free_energy_of_reaction_eV": 0.8}, "400 °C": {"log10_prefactor_per_s": 12.5, "log10_rate_once_there_per_s": 5.6, "log10_rate_at_1_bar_per_s": -3.6, "its_range_over_the_methods": [-5.4, -3.4], "free_energy_of_reaction_eV": 1.4}, "900 °C": {"log10_prefactor_per_s": 12.3, "log10_rate_once_there_per_s": 8.4, "log10_rate_at_1_bar_per_s": 0.0, "its_range_over_the_methods": [-1.1, 0.1], "free_energy_of_reaction_eV": 2.16}}}}, {"cell": 2, "atoms_M_and_X": [19, 49], "chosen_for": "being typical", "outcome": "The path has one saddle.", "over_the_free_gas_and_the_bare_film_eV": {"before the top": {"r²SCAN+rVV10": -0.06, "r²SCAN": 0.15, "rev-vdW-DF2": 0.03, "PBE0-D3(BJ)": -0.02}, "top": {"r²SCAN+rVV10": 1.57, "r²SCAN": 1.79, "rev-vdW-DF2": 1.5, "PBE0-D3(BJ)": 1.62}, "products": {"r²SCAN+rVV10": 0.57, "r²SCAN": 0.78, "rev-vdW-DF2": 0.58, "PBE0-D3(BJ)": 0.59}}, "barrier_eV": {"r²SCAN+rVV10": 1.64, "r²SCAN": 1.64, "rev-vdW-DF2": 1.47, "PBE0-D3(BJ)": 1.64}, "r²SCAN+rVV10": {"zero-point_energies_to_add_eV": {"before the top": 0.07, "top": 0.07, "products": 0.07}, "top's_imaginary_wavenumber_with_the_rest_of_the_film_held_per_cm": 163, "bare_film": {"M's_neighbours_Å": "O 1.63, O 1.63, O 1.63, C 1.84", "X's_neighbours_Å": "Si 1.63, Si 1.63", "angles_at_X_from_M_degrees": [148], "distances_Å": {"M–X": 1.63}, "Bader_charges": {"M": 3.15, "X": -1.65}, "gap_at_Γ_eV": {"r²SCAN+rVV10": 5.89, "PBE0-D3(BJ)": 7.66}}, "before the top": {"distances_Å": {"M–X": 1.63, "M–Y": 3.13, "Y–H": 1.02, "X–H": 2.82}, "Bader_charges": {"M": 3.15, "X": -1.65, "Y": -1.19, "H": 0.42}, "Y's_neighbours_Å": "H 1.02, H 1.02, H 1.02", "gap_at_Γ_eV": {"r²SCAN+rVV10": 5.16, "PBE0-D3(BJ)": 7.06}}, "top": {"distances_Å": {"M–X": 2.39, "M–Y": 1.87, "Y–H": 1.07, "X–H": 1.6}, "Bader_charges": {"M": 3.12, "X": -1.55, "Y": -1.49, "H": 0.56}, "gap_at_Γ_eV": {"r²SCAN+rVV10": 4.98, "PBE0-D3(BJ)": 6.83}}, "products": {"distances_Å": {"M–X": 3.41, "M–Y": 1.74, "Y–H": 1.7, "X–H": 1.0}, "Bader_charges": {"M": 3.12, "X": -1.51, "Y": -1.58, "H": 0.66}, "Y's_neighbours_Å": "H 1.02, H 1.02, Si 1.74", "gap_at_Γ_eV": {"r²SCAN+rVV10": 5.66, "PBE0-D3(BJ)": 7.49}}, "atoms_about_M_at_the_top_Å": "Si(M) 0.00 0.00 0.00; O -0.59 -0.14 -1.50; O 1.46 -0.63 0.34; C -1.16 -0.99 1.07; N(Y) -0.60 1.68 0.54; H(H) -0.01 2.22 -0.17; O(X) 1.35 1.78 -0.87; H -1.61 1.77 0.43; H -1.03 -2.06 0.89; H -2.20 -0.75 0.85; H -0.98 -0.81 2.13; H -0.36 2.00 1.49; Si 2.37 2.88 -0.38; H 3.28 0.32 -2.05; O 3.45 2.30 0.75; C 1.54 4.33 0.44; H 0.58 4.59 -0.01; H 1.37 4.15 1.51; H -2.45 3.88 1.04; O 3.30 3.51 -1.59", "rates": {"25 °C": {"log10_prefactor_per_s": 11.8, "log10_rate_once_there_per_s": -15.9, "log10_rate_at_1_bar_per_s": -22.6, "its_range_over_the_methods": [-26.3, -21.5], "free_energy_of_reaction_eV": 1.1}, "400 °C": {"log10_prefactor_per_s": 11.5, "log10_rate_once_there_per_s": -0.8, "log10_rate_at_1_bar_per_s": -7.4, "its_range_over_the_methods": [-9.0, -6.9], "free_energy_of_reaction_eV": 1.69}, "900 °C": {"log10_prefactor_per_s": 11.3, "log10_rate_once_there_per_s": 4.3, "log10_rate_at_1_bar_per_s": -2.0, "its_range_over_the_methods": [-2.9, -1.7], "free_energy_of_reaction_eV": 2.43}}}}, {"cell": 3, "atoms_M_and_X": [18, 56], "chosen_for": "being typical", "outcome": "The path has one saddle. The barrier counts from another minimum of the molecule's, which lies 0.18 eV under the path's start. That minimum was found close by in another search, which may not be among these runs. The products' lowest form is 0.07 eV under the path's own end.", "over_the_free_gas_and_the_bare_film_eV": {"before the top": {"r²SCAN+rVV10": -0.32, "r²SCAN": -0.11, "rev-vdW-DF2": -0.25, "PBE0-D3(BJ)": -0.27}, "top": {"r²SCAN+rVV10": 1.46, "r²SCAN": 1.68, "rev-vdW-DF2": 1.4, "PBE0-D3(BJ)": 1.52}, "products": {"r²SCAN+rVV10": 0.3, "r²SCAN": 0.51, "rev-vdW-DF2": 0.33, "PBE0-D3(BJ)": 0.32}}, "barrier_eV": {"r²SCAN+rVV10": 1.78, "r²SCAN": 1.79, "rev-vdW-DF2": 1.65, "PBE0-D3(BJ)": 1.79}, "r²SCAN+rVV10": {"zero-point_energies_to_add_eV": {"before the top": 0.06, "top": 0.03, "products": 0.06}, "top's_imaginary_wavenumber_with_the_rest_of_the_film_held_per_cm": 223, "bare_film": {"M's_neighbours_Å": "O 1.62, O 1.63, O 1.63, C 1.84", "X's_neighbours_Å": "Si 1.62, Si 1.62", "angles_at_X_from_M_degrees": [150], "distances_Å": {"M–X": 1.62}, "Bader_charges": {"M": 3.16, "X": -1.65}, "gap_at_Γ_eV": {"r²SCAN+rVV10": 5.89, "PBE0-D3(BJ)": 7.6}}, "before the top": {"distances_Å": {"M–X": 1.62, "M–Y": 5.49, "Y–H": 1.02, "X–H": 6.38}, "Bader_charges": {"M": 3.15, "X": -1.65, "Y": -1.17, "H": 0.39}, "Y's_neighbours_Å": "H 1.02, H 1.02, H 1.02", "gap_at_Γ_eV": {"r²SCAN+rVV10": 5.22, "PBE0-D3(BJ)": 7.06}}, "top": {"distances_Å": {"M–X": 2.24, "M–Y": 1.87, "Y–H": 1.1, "X–H": 1.49}, "Bader_charges": {"M": 3.13, "X": -1.55, "Y": -1.47, "H": 0.57}, "gap_at_Γ_eV": {"r²SCAN+rVV10": 5.03, "PBE0-D3(BJ)": 6.81}}, "products": {"distances_Å": {"M–X": 3.2, "M–Y": 1.71, "Y–H": 3.54, "X–H": 0.97}, "Bader_charges": {"M": 3.13, "X": -1.48, "Y": -1.63, "H": 0.66}, "Y's_neighbours_Å": "H 1.01, H 1.02, Si 1.71", "gap_at_Γ_eV": {"r²SCAN+rVV10": 5.13, "PBE0-D3(BJ)": 6.95}}, "atoms_about_M_at_the_top_Å": "Si(M) 0.00 0.00 0.00; O 0.22 0.99 1.25; O -0.40 0.51 -1.49; N(Y) -0.83 -1.55 0.61; C 1.75 -0.61 -0.26; H(H) -1.77 -1.00 0.76; O(X) -2.17 0.39 0.41; H 2.36 0.24 -0.61; H -0.93 -2.29 -0.09; H -0.43 -1.96 1.46; H 2.22 -0.96 0.66; H 1.84 -1.40 -1.02; H 1.63 -2.99 0.68; Si -3.59 0.73 -0.23; O -3.56 0.56 -1.87; O -4.07 2.28 0.03; H -4.65 -1.45 0.28; C -4.90 -0.40 0.44", "rates": {"25 °C": {"log10_prefactor_per_s": 12.4, "log10_rate_once_there_per_s": -17.8, "log10_rate_at_1_bar_per_s": -20.1, "its_range_over_the_methods": [-23.7, -19.1], "free_energy_of_reaction_eV": 0.8}, "400 °C": {"log10_prefactor_per_s": 11.8, "log10_rate_once_there_per_s": -1.5, "log10_rate_at_1_bar_per_s": -6.1, "its_range_over_the_methods": [-7.7, -5.6], "free_energy_of_reaction_eV": 1.37}, "900 °C": {"log10_prefactor_per_s": 11.7, "log10_rate_once_there_per_s": 4.0, "log10_rate_at_1_bar_per_s": -1.1, "its_range_over_the_methods": [-2.0, -0.8], "free_energy_of_reaction_eV": 2.06}}}}, {"cell": 3, "atoms_M_and_X": [19, 58], "chosen_for": "being typical", "outcome": "The path has one saddle. The barrier counts from another minimum of the molecule's, which lies 0.36 eV under the path's start. That minimum was found close by in another search, which may not be among these runs. The products' lowest form is 0.05 eV under the path's own end.", "over_the_free_gas_and_the_bare_film_eV": {"before the top": {"r²SCAN+rVV10": -0.32, "r²SCAN": -0.11, "rev-vdW-DF2": -0.25, "PBE0-D3(BJ)": -0.27}, "top": {"r²SCAN+rVV10": 1.51, "r²SCAN": 1.76, "rev-vdW-DF2": 1.45, "PBE0-D3(BJ)": 1.59}, "products": {"r²SCAN+rVV10": 0.57, "r²SCAN": 0.79, "rev-vdW-DF2": 0.6, "PBE0-D3(BJ)": 0.61}}, "barrier_eV": {"r²SCAN+rVV10": 1.83, "r²SCAN": 1.87, "rev-vdW-DF2": 1.7, "PBE0-D3(BJ)": 1.85}, "r²SCAN+rVV10": {"zero-point_energies_to_add_eV": {"before the top": 0.06, "top": 0.07, "products": 0.07}, "top's_imaginary_wavenumber_with_the_rest_of_the_film_held_per_cm": 152, "bare_film": {"M's_neighbours_Å": "O 1.62, O 1.63, O 1.63, C 1.84", "X's_neighbours_Å": "Si 1.63, Si 1.63", "angles_at_X_from_M_degrees": [133], "distances_Å": {"M–X": 1.63}, "Bader_charges": {"M": 3.15, "X": -1.64}, "gap_at_Γ_eV": {"r²SCAN+rVV10": 5.89, "PBE0-D3(BJ)": 7.6}}, "before the top": {"distances_Å": {"M–X": 1.64, "M–Y": 4.26, "Y–H": 1.02, "X–H": 5.15}, "Bader_charges": {"M": 3.15, "X": -1.64, "Y": -1.17, "H": 0.39}, "Y's_neighbours_Å": "H 1.02, H 1.02, H 1.02", "gap_at_Γ_eV": {"r²SCAN+rVV10": 5.22, "PBE0-D3(BJ)": 7.06}}, "top": {"distances_Å": {"M–X": 2.38, "M–Y": 1.85, "Y–H": 1.07, "X–H": 1.61}, "Bader_charges": {"M": 3.13, "X": -1.55, "Y": -1.51, "H": 0.56}, "gap_at_Γ_eV": {"r²SCAN+rVV10": 5.11, "PBE0-D3(BJ)": 6.9}}, "products": {"distances_Å": {"M–X": 3.22, "M–Y": 1.7, "Y–H": 3.08, "X–H": 0.97}, "Bader_charges": {"M": 3.12, "X": -1.47, "Y": -1.64, "H": 0.64}, "Y's_neighbours_Å": "H 1.01, H 1.01, Si 1.70", "gap_at_Γ_eV": {"r²SCAN+rVV10": 5.26, "PBE0-D3(BJ)": 7.06}}, "atoms_about_M_at_the_top_Å": "Si(M) 0.00 0.00 0.00; O 0.03 1.38 -0.82; O -0.17 0.07 1.61; N(Y) -0.93 -1.26 -0.99; C 1.68 -0.76 -0.24; H(H) -1.89 -0.79 -0.91; O(X) -2.34 0.43 0.02; H -0.57 -1.33 -1.94; H -0.89 -2.19 -0.55; H 1.70 -1.80 0.11; H 1.97 -0.76 -1.30; H 2.46 -0.24 0.31; Si -3.38 -0.15 1.08; O -3.05 -1.76 1.34; H -2.41 3.11 0.13; C -3.41 0.63 2.76; H -2.09 -2.59 -2.96; H -4.02 0.31 -2.15; H -3.19 -0.38 -3.54; O -4.93 -0.15 0.49", "rates": {"25 °C": {"log10_prefactor_per_s": 11.5, "log10_rate_once_there_per_s": -19.4, "log10_rate_at_1_bar_per_s": -21.7, "its_range_over_the_methods": [-26.0, -20.7], "free_energy_of_reaction_eV": 1.08}, "400 °C": {"log10_prefactor_per_s": 11.3, "log10_rate_once_there_per_s": -2.4, "log10_rate_at_1_bar_per_s": -7.0, "its_range_over_the_methods": [-8.9, -6.6], "free_energy_of_reaction_eV": 1.66}, "900 °C": {"log10_prefactor_per_s": 11.1, "log10_rate_once_there_per_s": 3.3, "log10_rate_at_1_bar_per_s": -1.8, "its_range_over_the_methods": [-2.9, -1.6], "free_energy_of_reaction_eV": 2.37}}}}, {"cell": 3, "atoms_M_and_X": [22, 48], "chosen_for": "a low top and low products", "outcome": "The path has one saddle. The barrier counts from another minimum of the molecule's, which lies 0.06 eV under the path's start. That minimum was found close by in another search, which may not be among these runs.", "over_the_free_gas_and_the_bare_film_eV": {"before the top": {"r²SCAN+rVV10": -0.32, "r²SCAN": -0.11, "rev-vdW-DF2": -0.25, "PBE0-D3(BJ)": -0.27}, "top": {"r²SCAN+rVV10": 0.93, "r²SCAN": 1.12, "rev-vdW-DF2": 0.83, "PBE0-D3(BJ)": 0.95}, "products": {"r²SCAN+rVV10": -0.11, "r²SCAN": 0.06, "rev-vdW-DF2": -0.13, "PBE0-D3(BJ)": -0.13}}, "barrier_eV": {"r²SCAN+rVV10": 1.25, "r²SCAN": 1.23, "rev-vdW-DF2": 1.08, "PBE0-D3(BJ)": 1.22}, "r²SCAN+rVV10": {"zero-point_energies_to_add_eV": {"before the top": 0.06, "top": 0.08, "products": 0.08}, "top's_imaginary_wavenumber_with_the_rest_of_the_film_held_per_cm": 58, "bare_film": {"M's_neighbours_Å": "O 1.62, O 1.64, O 1.65, C 1.84", "X's_neighbours_Å": "Si 1.63, Si 1.65", "angles_at_X_from_M_degrees": [128], "distances_Å": {"M–X": 1.65}, "Bader_charges": {"M": 3.14, "X": -1.64}, "gap_at_Γ_eV": {"r²SCAN+rVV10": 5.89, "PBE0-D3(BJ)": 7.6}}, "before the top": {"distances_Å": {"M–X": 1.65, "M–Y": 4.15, "Y–H": 1.02, "X–H": 2.89}, "Bader_charges": {"M": 3.14, "X": -1.64, "Y": -1.17, "H": 0.39}, "Y's_neighbours_Å": "H 1.02, H 1.02, H 1.02", "gap_at_Γ_eV": {"r²SCAN+rVV10": 5.22, "PBE0-D3(BJ)": 7.06}}, "top": {"distances_Å": {"M–X": 2.38, "M–Y": 1.87, "Y–H": 1.05, "X–H": 1.68}, "Bader_charges": {"M": 3.12, "X": -1.56, "Y": -1.49, "H": 0.56}, "gap_at_Γ_eV": {"r²SCAN+rVV10": 5.09, "PBE0-D3(BJ)": 7.0}}, "products": {"distances_Å": {"M–X": 3.62, "M–Y": 1.74, "Y–H": 1.82, "X–H": 0.99}, "Bader_charges": {"M": 3.12, "X": -1.5, "Y": -1.61, "H": 0.65}, "Y's_neighbours_Å": "H 1.02, H 1.02, Si 1.74", "gap_at_Γ_eV": {"r²SCAN+rVV10": 5.7, "PBE0-D3(BJ)": 7.5}}, "atoms_about_M_at_the_top_Å": "Si(M) 0.00 0.00 0.00; O -1.40 -0.58 0.56; O 0.83 -0.87 -1.09; N(Y) 0.20 1.81 -0.42; C 1.02 0.00 1.57; H(H) -0.37 1.83 -1.30; O(X) -1.34 0.58 -1.88; H 1.18 2.06 -0.58; H 0.51 0.58 2.35; H 1.13 -1.02 1.96; H -0.18 2.48 0.26; H 2.03 0.42 1.45; Si 2.42 -0.92 -1.49; Si -2.90 0.86 -1.91; O -3.66 0.14 -0.63; H -1.68 -1.99 -3.19; O -3.20 2.47 -1.75; H -0.94 2.88 -3.66; O -3.69 0.37 -3.24; O -0.53 4.79 -1.38", "rates": {"25 °C": {"log10_prefactor_per_s": 11.3, "log10_rate_once_there_per_s": -9.9, "log10_rate_at_1_bar_per_s": -12.1, "its_range_over_the_methods": [-15.4, -10.4], "free_energy_of_reaction_eV": 0.42}, "400 °C": {"log10_prefactor_per_s": 11.2, "log10_rate_once_there_per_s": 1.8, "log10_rate_at_1_bar_per_s": -2.7, "its_range_over_the_methods": [-4.2, -2.0], "free_energy_of_reaction_eV": 1.03}, "900 °C": {"log10_prefactor_per_s": 11.1, "log10_rate_once_there_per_s": 5.7, "log10_rate_at_1_bar_per_s": 0.6, "its_range_over_the_methods": [-0.2, 1.1], "free_energy_of_reaction_eV": 1.78}}}}], "run_times": ["r²SCAN+rVV10 relaxation of the film alone, in VASP, 3 runs (143 atoms): 249 to 513 s each on 16 vCPUs (Intel Xeon).", "a search for the reaction's paths with the learned potential PET-MAD and D3(BJ), 3 runs (147 atoms): 3,634 to 6,793 s each on 8 vCPUs (AMD EPYC, Intel Xeon).", "r²SCAN+rVV10 search for the saddle and its two sides, in VASP, with the learned potential PET-MAD choosing the steps, 5 runs (147 atoms): 1,700 to 2,358 s each on 16 vCPUs (AMD EPYC).", "r²SCAN+rVV10 relaxation of the products, in VASP, with the learned potential PET-MAD choosing the steps, 5 runs (147 atoms): 246 to 437 s each on 16 vCPUs (AMD EPYC, Intel Xeon).", "r²SCAN+rVV10 relaxation of the film once the gas is taken out, in VASP, with the learned potential PET-MAD choosing the steps, 5 runs (143 atoms): 291 to 612 s each on 16 vCPUs (AMD EPYC, Intel Xeon).", "a search for the molecule's other poses with the learned potential PET-MAD and D3(BJ), 5 runs (147 atoms): 82 to 292 s each on 4 vCPUs (AMD EPYC, Intel Xeon).", "single points in r²SCAN+rVV10, then rev-vdW-DF2, then r²SCAN, then PBE0-D3(BJ), in VASP, 17 runs (4 to 147 atoms): 165 to 2,113 s each on 16 vCPUs (AMD EPYC, Intel Xeon).", "r²SCAN+rVV10 vibrations of the reacting atoms, by finite differences, in VASP, 20 runs (143 to 147 atoms): 480 to 2,424 s each on 16 vCPUs (AMD EPYC, Intel Xeon).", "r²SCAN+rVV10 single points with no spin, opposed spins and as a triplet, in VASP, 10 runs (147 atoms): 588 to 2,571 s each on 16 vCPUs (AMD EPYC, Intel Xeon).", "r²SCAN+rVV10 relaxation and vibrations of the free gas, in VASP (4 atoms): 650 s on 16 vCPUs (Intel Xeon)."]}